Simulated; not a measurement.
{"material": "Hf0.5Zr0.5O2 with N on 3.12% of the anion sites and compensating vacancies on 1.56% of the O sites, as a (111) film at -2% biaxial strain", "series": ["Hf0.5Zr0.5O2 with 2 N on anion sites and 1 anion vacancy, in a cell of 32 formula units, as a (111) film: the strain changes", "Fluorite oxides with 2 N on anion sites and 1 anion vacancy, in a cell of 32 formula units, as a (111) film at -2% strain: the host changes"], "method": "Plane-wave PAW DFT in our DFT code, with static nuclei, in a neutral periodic cell of 32 formula units, Hf16Zr16O61N2. Structures were searched with the learned potential PET-MAD, which also proposed the steps, and relaxed on r²SCAN+rVV10's forces at the k-point (¼, ¼, ¼). Values in r²SCAN, PBEsol and LDA are each relaxed again in that functional, on its own lattice, and HSE06's are single points on the r²SCAN+rVV10 structures. Energies, gaps and charges are taken on four k-points that include Γ, after a search for lower electronic states, which also tries spin in the main method, and in the others if the gap is narrow. A gap is between the last filled and the first empty level there, a defect's included. The smooth cutoff is centred at 570 eV, or 510 eV in HSE06. The film is a bulk cell with no surfaces, whose plane is held at this strain from the same composition's stress-free polar phase (positive is tensile). It can stretch and shear out of that plane. The polar phase's long axis is a, its polar and spacer layers alternate along b, and its polar axis is c. Space groups are those of the pure oxides. Each phase was tested for a plateau by relaxing its atoms further, towards 0.001 eV/Å, and then its cell if they moved, and any fall of over 0.5 meV per formula unit was kept. The cations are in one fixed quasi-random arrangement. Coordinations are Hoppe's effective ones, with their weighted bond lengths. PET-MAD tried each compensating vacancy or guest anion on each site in turn, separately in each stress-free phase. The search for the tetragonal phase leans against forms in which Hf and Zr lose their eighth bond, and of two searches for a sevenfold phase, one that keeps it whole is preferred to one that half collapses. Each rival phase is clamped to the same plane, in the lowest of the orientations that fit it best. The polar phase has the film's named orientation, and is listed again in its own lowest one, which is the fair match for its rivals. Lattices are in the first one's axes. The orientations that are tried follow the pure phase's shape and symmetry, so with dopants or vacancies an untried one can lie lower. The other methods keep the main one's orientations, which needn't be their lowest, as the functionals differ in how far they favour a denser one. A phase that wasn't found may last in an orientation that fits less well. Two cells' levels are lined up by the mean electrostatic potential at their O atoms. There is no vibrational, surface or interface energy.", "known_errors": ["The checks against measurements give mean differences, for r²SCAN+rVV10 unless another method is named. Our marks were set beforehand. A value's is in brackets, and changes between compositions or stresses have to be within 50% of their size, with 80% going the right way.", "The polar phase's lattice constants, against measured ones of HfO2 with Ce, Y or Zr and of ZrO2: 0.6% off on 16 values (mark 1%). This met our marks.", "The HSE06 gap, against a film of Hf0.5Zr0.5O2: 6% too high on 1 value (mark 10%). This met our marks.", "The tetragonal phase's energy over the monoclinic's at 0 K, against the heats of that change in hot HfO2 and ZrO2: 28% too high on 2 values (mark 30%); the change is 98% off. This missed our marks.", "Whether the dopants with which one lab found a high remanent polarisation (Y, La, Sr, Ba, Nd, Sm and Er) favour polar over monoclinic HfO2, at 6.25%, more than those with a low one (Al, Ga, In, Mg, Co and Ni): 42 of 42 pairs go the right way. This met our marks. The order within either group wasn't tested.", "Which way HfO2's phases move with more Y, Sr, Ba, Mg or Ce, against experiment: 5 of 6 go the right way. This met our marks. The wrong one is Mg's.", "Other dopants weren't checked, nor the effects of vacancies or strain.", "VASP's r²SCAN+rVV10 differs by 6% on 23 energies (of 36 meV per formula unit on average).", "In undoped crystals, on 33 energies (of 47 meV per formula unit on average), the differences from the RPA are 6% for r²SCAN+rVV10, 33% for r²SCAN, 13% for PBEsol, 35% for LDA and 50% for HSE06.", "A doped cell's stress-free phases are searched twice, the second time harder. So a lower form may remain.", "Another quasi-random arrangement of the dopants changed 84 energies between phases by 24% on average, and 28 meV per formula unit at most."], "doubts": ["Some of these results are doubtful; see the notes after them."], "energy_over_the_polar_phase_meV_per_formula_unit": {"monoclinic (P2₁/c)": {"r²SCAN+rVV10": 5.6, "r²SCAN": -11.1, "PBEsol": -2.7, "LDA": 13.2, "HSE06": -22.7, "methods_agree_on_the_sign": "no"}, "antipolar orthorhombic (Pbca)": {"r²SCAN+rVV10": -15.1, "r²SCAN": -12.7, "PBEsol": -12.5, "LDA": -13.5, "HSE06": -10.6, "methods_agree_on_the_sign": "yes"}, "tetragonal (P4₂/nmc)": {"methods_agree_on_the_sign": "no"}, "best-oriented polar": {"r²SCAN+rVV10": -0.1, "r²SCAN": 0.0, "PBEsol": -0.1, "LDA": -0.2, "HSE06": -0.1, "methods_agree_on_the_sign": "too close to tell"}}, "lowest_of_these": {"r²SCAN+rVV10": "antipolar", "r²SCAN": "antipolar or monoclinic (within 2 meV)", "PBEsol": "antipolar", "LDA": "antipolar", "HSE06": "monoclinic"}, "changes": {"from": "Hf0.5Zr0.5O2 with N on 3.12% of the anion sites and compensating vacancies on 1.56% of the O sites, as a (111) film at 0% biaxial strain", "the monoclinic (P2₁/c) phase's energy over that of the polar phase in the film's named orientation, in meV per formula unit": {"r²SCAN+rVV10": -34.4, "r²SCAN": -32.6, "PBEsol": -34.5, "LDA": -38.7, "HSE06": -32.4, "methods_agree_on_the_sign": "yes", "note": "In the other case a cell that this rests on has partly collapsed towards another phase or variant."}, "the antipolar orthorhombic (Pbca) phase's energy over that of the polar phase in the film's named orientation, in meV per formula unit": {"r²SCAN+rVV10": -3.3, "r²SCAN": -3.9, "PBEsol": -2.9, "LDA": -2.2, "HSE06": -4.1, "methods_agree_on_the_sign": "yes"}, "the tetragonal (P4₂/nmc) phase's energy over that of the polar phase in the film's named orientation, in meV per formula unit": {"methods_agree_on_the_sign": "yes", "note": "The other case's record lists a doubt on this."}, "the best-oriented polar phase's energy over that of the polar phase in the film's named orientation, in meV per formula unit": {"r²SCAN+rVV10": -0.1, "r²SCAN": 0.0, "PBEsol": -0.1, "LDA": -0.2, "HSE06": -0.1, "methods_agree_on_the_sign": "too close to tell"}, "the polar phase's gap, in eV": {"r²SCAN+rVV10": 0.04, "r²SCAN": 0.04, "PBEsol": 0.04, "LDA": 0.04, "HSE06": 0.05, "methods_agree_on_the_sign": "yes"}, "the polar phase's last filled and first empty levels, in eV": {"HSE06": [-0.01, 0.03]}}, "phases": {"polar orthorhombic (Pca2₁)": {"search": "PET-MAD relaxed 17 starts, of which 17 kept this phase, and r²SCAN+rVV10 refined 1.", "r²SCAN+rVV10": {"a_b_c_A": [5.207, 5.009, 5.054], "angles_deg": [88.4, 88.5, 88.5], "volume_per_cation_site_A3": 32.92, "by_element": {"Hf": {"coordination": 6.7, "bond_A": 2.12, "bader_charge_e": 2.71}, "Zr": {"coordination": 6.7, "bond_A": 2.131, "bader_charge_e": 2.67}, "O": {"coordination": 3.4, "bond_A": 2.124, "bader_charge_e": -1.35}, "N": {"coordination": 3.9, "bond_A": 2.122, "bader_charge_e": -1.71}}, "mean_anion_shifts_from_fluorite_A": {"tetragonal_along_a": 0.335, "polar_along_c": 0.279, "antipolar_along_c": 0.271}, "mean_stress_in_the_plane_GPa": -7.8, "rms_shift_from_the_pure_phase_A": 0.08}, "r²SCAN": {"a_b_c_A": [5.222, 5.02, 5.068], "angles_deg": [88.4, 88.5, 88.5]}, "PBEsol": {"a_b_c_A": [5.199, 5.003, 5.047], "angles_deg": [88.4, 88.4, 88.5]}, "LDA": {"a_b_c_A": [5.155, 4.966, 5.006], "angles_deg": [88.4, 88.4, 88.5]}, "gap_eV": {"r²SCAN+rVV10": 3.71, "r²SCAN": 3.76, "PBEsol": 3.34, "LDA": 3.31, "HSE06": 4.69}, "lowest_sites_found": [{"what": "N", "bonded_sites": ["Hf", "Zr", "Zr", "Zr"], "nearest_vacancy_A": 4.2}, {"what": "N", "bonded_sites": ["Hf", "Hf", "Hf", "Zr"], "nearest_vacancy_A": 2.5}, {"what": "anion vacancy", "bonded_sites": ["Hf", "Zr", "Zr"]}]}, "monoclinic (P2₁/c)": {"search": "PET-MAD relaxed 18 starts, of which 18 kept this phase, and r²SCAN+rVV10 refined 2.", "r²SCAN+rVV10": {"a_b_c_A": [5.053, 5.157, 5.344], "angles_deg": [83.8, 87.0, 88.6], "volume_per_cation_site_A3": 34.55, "by_element": {"Hf": {"bond_A": 2.113, "bader_charge_e": 2.71}, "Zr": {"bond_A": 2.127, "bader_charge_e": 2.67}, "O": {"coordination": 3.3, "bond_A": 2.123, "bader_charge_e": -1.35}, "N": {"coordination": 3.8, "bond_A": 2.126, "bader_charge_e": -1.75}}, "mean_stress_in_the_plane_GPa": -2.4}, "r²SCAN": {"a_b_c_A": [5.065, 5.172, 5.367], "angles_deg": [83.7, 86.9, 88.6]}, "PBEsol": {"a_b_c_A": [5.048, 5.155, 5.342], "angles_deg": [83.7, 86.9, 88.5]}, "LDA": {"a_b_c_A": [5.007, 5.112, 5.282], "angles_deg": [83.9, 87.0, 88.6]}, "gap_eV": {"r²SCAN+rVV10": 3.81, "r²SCAN": 3.86, "PBEsol": 3.42, "LDA": 3.39, "HSE06": 4.83}, "last_filled_and_first_empty_levels'_shifts_from_the_polar_phase_eV": {"HSE06": [0.1, 0.24]}, "lowest_sites_found": [{"what": "N", "bonded_sites": ["Hf", "Hf", "Hf", "Zr"], "nearest_vacancy_A": 2.6}, {"what": "anion vacancy", "bonded_sites": ["Hf", "Hf", "Zr"]}, {"what": "N", "bonded_sites": ["Hf", "Hf", "Zr", "Zr"], "nearest_vacancy_A": 4.1}]}, "antipolar orthorhombic (Pbca)": {"search": "PET-MAD relaxed 19 starts, of which 19 kept this phase, and r²SCAN+rVV10 refined 2.", "r²SCAN+rVV10": {"a_b_c_A": [5.2, 5.0, 5.048], "angles_deg": [88.6, 88.6, 88.7], "volume_per_cation_site_A3": 32.79, "by_element": {"Hf": {"coordination": 6.7, "bond_A": 2.12, "bader_charge_e": 2.71}, "Zr": {"coordination": 6.7, "bond_A": 2.135, "bader_charge_e": 2.67}, "O": {"coordination": 3.4, "bond_A": 2.127, "bader_charge_e": -1.35}, "N": {"coordination": 3.8, "bond_A": 2.105, "bader_charge_e": -1.71}}, "mean_stress_in_the_plane_GPa": -7.5}, "r²SCAN": {"a_b_c_A": [5.212, 5.014, 5.063], "angles_deg": [88.5, 88.6, 88.7]}, "PBEsol": {"a_b_c_A": [5.192, 4.996, 5.041], "angles_deg": [88.5, 88.6, 88.7]}, "LDA": {"a_b_c_A": [5.151, 4.958, 4.999], "angles_deg": [88.6, 88.6, 88.7]}, "gap_eV": {"r²SCAN+rVV10": 3.71, "r²SCAN": 3.78, "PBEsol": 3.32, "LDA": 3.27, "HSE06": 4.7}, "last_filled_and_first_empty_levels'_shifts_from_the_polar_phase_eV": {"HSE06": [0.07, 0.09]}, "lowest_sites_found": [{"what": "N", "bonded_sites": ["Hf", "Hf", "Zr", "Zr"], "nearest_vacancy_A": 4.2}, {"what": "N", "bonded_sites": ["Hf", "Hf", "Zr", "Zr"], "nearest_vacancy_A": 2.5}, {"what": "anion vacancy", "bonded_sites": ["Hf", "Hf", "Zr"]}]}, "tetragonal (P4₂/nmc)": {"search": "PET-MAD relaxed 19 starts, of which 17 kept this phase, and r²SCAN+rVV10 refined 1.", "r²SCAN+rVV10": {"a_b_c_A": [5.149, 5.068, 5.079], "angles_deg": [87.5, 88.8, 88.5], "volume_per_cation_site_A3": 33.08, "by_element": {"Hf": {"coordination": 6.6, "bond_A": 2.13, "bader_charge_e": 2.72}, "Zr": {"coordination": 6.7, "bond_A": 2.152, "bader_charge_e": 2.68}, "O": {"coordination": 3.4, "bond_A": 2.141, "bader_charge_e": -1.36}, "N": {"coordination": 3.8, "bond_A": 2.148, "bader_charge_e": -1.76}}, "mean_stress_in_the_plane_GPa": -2.8, "rms_shift_from_the_pure_phase_A": 0.2, "share_of_Hf_and_Zr_with_eight_bonds_of_those_that_vacancies_allow": 0.71}, "r²SCAN": {"a_b_c_A": [5.241, 5.145, 5.16], "angles_deg": [86.1, 87.3, 87.0]}, "PBEsol": {"a_b_c_A": [5.137, 5.064, 5.074], "angles_deg": [87.4, 88.8, 88.5]}, "LDA": {"a_b_c_A": [5.076, 5.019, 5.029], "angles_deg": [87.6, 89.1, 88.8]}, "gap_eV": {"r²SCAN+rVV10": 4.17, "r²SCAN": 4.21, "PBEsol": 3.69, "LDA": 3.69, "HSE06": 5.21}, "last_filled_and_first_empty_levels'_shifts_from_the_polar_phase_eV": {"HSE06": [0.13, 0.66]}, "lowest_sites_found": [{"what": "N", "bonded_sites": ["Hf", "Hf", "Zr", "Zr"], "nearest_vacancy_A": 2.6}, {"what": "anion vacancy", "bonded_sites": ["Hf", "Hf", "Hf", "Zr"]}, {"what": "N", "bonded_sites": ["Hf", "Hf", "Zr", "Zr"], "nearest_vacancy_A": 2.6}]}, "best-oriented polar": {"search": "PET-MAD relaxed 22 starts, of which 22 kept this phase, and r²SCAN+rVV10 refined 2.", "r²SCAN+rVV10": {"a_b_c_A": [5.207, 5.046, 5.02], "angles_deg": [88.4, 88.8, 88.1], "volume_per_cation_site_A3": 32.94, "by_element": {"Hf": {"coordination": 6.7, "bond_A": 2.12, "bader_charge_e": 2.71}, "Zr": {"coordination": 6.7, "bond_A": 2.131, "bader_charge_e": 2.67}, "O": {"coordination": 3.4, "bond_A": 2.125, "bader_charge_e": -1.35}, "N": {"coordination": 3.9, "bond_A": 2.123, "bader_charge_e": -1.71}}, "mean_stress_in_the_plane_GPa": -7.6}, "r²SCAN": {"a_b_c_A": [5.222, 5.058, 5.031], "angles_deg": [88.4, 88.9, 88.1]}, "PBEsol": {"a_b_c_A": [5.2, 5.038, 5.013], "angles_deg": [88.4, 88.8, 88.1]}, "LDA": {"a_b_c_A": [5.155, 4.999, 4.976], "angles_deg": [88.4, 88.8, 88.2]}, "gap_eV": {"r²SCAN+rVV10": 3.69, "r²SCAN": 3.74, "PBEsol": 3.32, "LDA": 3.3, "HSE06": 4.66}, "last_filled_and_first_empty_levels'_shifts_from_the_polar_phase_eV": {"HSE06": [0.02, 0.0]}}, "non-polar orthorhombic (Pbcn)": {"not_found": "It wasn't found without stress, so it wasn't tried as a film."}}, "r²SCAN+rVV10_structure_of_the_polar_phase": {"cell_A": [[10.412, 0.135, 0.147], [0.127, 10.016, 0.147], [0.127, 0.135, 10.107]], "fractional_positions": {"Hf": "0.0180 0.0089 0.0018; 0.0160 0.0082 0.4993; 0.9872 0.2450 0.7494; 0.0140 0.5079 0.4994; 0.9833 0.7415 0.2487; 0.2654 0.2434 0.5012; 0.2683 0.7408 0.4975; 0.4820 0.2450 0.2446; 0.4884 0.2340 0.7462; 0.5136 0.5066 0.0008; 0.5155 0.5050 0.4993; 0.4841 0.7418 0.2482; 0.7514 0.0182 0.7597; 0.7673 0.2442 0.0026; 0.7599 0.2341 0.5092; 0.7653 0.7409 0.9995", "Zr": "0.9826 0.2436 0.2528; 0.0138 0.5080 0.0008; 0.9813 0.7418 0.7475; 0.2344 0.0098 0.2488; 0.2352 0.0097 0.7482; 0.2683 0.2415 0.9966; 0.2348 0.5116 0.2507; 0.2351 0.5099 0.7493; 0.2665 0.7386 0.9989; 0.5163 0.0091 0.0001; 0.5103 0.0174 0.4873; 0.4739 0.7229 0.7596; 0.7361 0.0106 0.2507; 0.7342 0.5099 0.2520; 0.7339 0.5090 0.7511; 0.7637 0.7411 0.4983", "O": "0.1314 0.1459 0.1242; 0.1164 0.1472 0.3770; 0.1320 0.1470 0.6246; 0.1191 0.1473 0.8747; 0.0644 0.4141 0.1871; 0.1828 0.4134 0.4337; 0.0628 0.4149 0.6817; 0.1825 0.4109 0.9326; 0.1303 0.6463 0.1252; 0.1167 0.6492 0.3756; 0.1311 0.6495 0.6233; 0.1124 0.6475 0.8748; 0.0670 0.9111 0.1816; 0.1837 0.9121 0.4314; 0.0681 0.9110 0.6804; 0.1823 0.9107 0.9281; 0.3829 0.1069 0.1250; 0.3648 0.1114 0.3713; 0.3798 0.1055 0.6218; 0.3709 0.1041 0.8712; 0.3143 0.3411 0.1792; 0.4331 0.3409 0.4295; 0.3161 0.3361 0.6818; 0.4396 0.3346 0.9350; 0.3840 0.6070 0.1284; 0.3673 0.6067 0.3743; 0.3784 0.6022 0.6203; 0.3183 0.8414 0.1777; 0.4337 0.8414 0.4253; 0.3340 0.8481 0.6699; 0.4327 0.8459 0.9233; 0.6322 0.1473 0.1258; 0.6158 0.1519 0.3722; 0.6245 0.1507 0.8801; 0.5656 0.4144 0.1862; 0.6846 0.4087 0.4352; 0.5669 0.4079 0.6804; 0.6849 0.4134 0.9342; 0.6314 0.6473 0.1254; 0.6157 0.6446 0.3763; 0.6263 0.6480 0.6261; 0.6199 0.6459 0.8789; 0.5684 0.9123 0.1805; 0.6772 0.9088 0.4296; 0.6774 0.9063 0.9194; 0.8836 0.1065 0.1285; 0.8637 0.1053 0.3810; 0.8907 0.1081 0.6297; 0.8733 0.1107 0.8807; 0.8149 0.3410 0.1794; 0.9317 0.3397 0.4368; 0.8113 0.3336 0.6869; 0.9350 0.3421 0.9306; 0.8819 0.6087 0.1261; 0.8681 0.6060 0.3748; 0.8802 0.6057 0.6257; 0.8652 0.6080 0.8755; 0.8160 0.8412 0.1771; 0.9326 0.8425 0.4294; 0.8034 0.8425 0.6782; 0.9295 0.8471 0.9270", "N": "0.3674 0.6011 0.8748; 0.6273 0.1110 0.6298"}}, "notes_on_the_results": {"doubts": ["The cell that is listed as the monoclinic phase is strongly distorted, and lies 39% of the way to the tetragonal phase.", "Of the Hf and Zr that could have eight bonds in the tetragonal cell, fewer keep them in r²SCAN (0%) than in r²SCAN+rVV10 (71%). So that cell has distorted there, and part of the difference between the functionals is one of structure."]}, "run_times": ["one phase's search with PET-MAD, and its r²SCAN+rVV10 relaxations in our DFT code, 10 runs (95 atoms): 649 to 4,500 s each on 8 vCPUs (AMD EPYC, Intel Xeon).", "tighter r²SCAN+rVV10 relaxations of the phases in our DFT code, 6 runs (95 atoms): 57 to 108 s each on 8 vCPUs (AMD EPYC, AMD EPYC 9755).", "one phase's r²SCAN+rVV10 relaxations in our DFT code as a clamped film, with starts and steps from PET-MAD, 5 runs (95 atoms): 124 to 321 s each on 8 vCPUs (AMD EPYC, AMD EPYC 9755).", "r²SCAN+rVV10 single points in our DFT code, with a search for lower electronic states and Bader charges (95 atoms): 1,732 s on 8 vCPUs (AMD EPYC 9755).", "the phases, bands and saddle relaxed again in r²SCAN, in our DFT code, with steps from PET-MAD (95 atoms): 3,074 s on 8 vCPUs (AMD EPYC 9755).", "tighter r²SCAN relaxations of the phases in our DFT code (95 atoms): 310 s on 8 vCPUs (AMD EPYC 9755).", "r²SCAN single points in our DFT code, with a search for lower electronic states (95 atoms): 956 s on 8 vCPUs (AMD EPYC 9755).", "the phases, bands and saddle relaxed again in PBEsol, in our DFT code, with steps from PET-MAD (95 atoms): 1,424 s on 8 vCPUs (AMD EPYC 9755).", "tighter PBEsol relaxations of the phases in our DFT code (95 atoms): 242 s on 8 vCPUs (AMD EPYC 9755).", "PBEsol single points in our DFT code, with a search for lower electronic states (95 atoms): 186 s on 8 vCPUs (AMD EPYC 9755).", "the phases, bands and saddle relaxed again in LDA, in our DFT code, with steps from PET-MAD (95 atoms): 2,602 s on 8 vCPUs (AMD EPYC 9755).", "tighter LDA relaxations of the phases in our DFT code (95 atoms): 189 s on 8 vCPUs (AMD EPYC 9755).", "LDA single points in our DFT code, with a search for lower electronic states (95 atoms): 186 s on 8 vCPUs (AMD EPYC 9755).", "HSE06 single points in our DFT code, with a search for lower electronic states (95 atoms): 72 s on one H100."]}